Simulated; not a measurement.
{"formula": "Ca4CuAgN2", "space_group": "Amm2", "property": "plasma frequency and Fermi velocity", "method": {"name": "r²SCAN", "program": "The DFT code and BoltzTraP2 26.3.1", "known_error": "In our tests on 28 metals, its plasma frequencies missed the measured ones by 13% in the median and were mostly too high, most of all in the magnets Fe and FeSn, at 1.7 and 2.6 times the measured."}, "notes": ["BoltzTraP2 interpolated the bands from 11552 irreducible k-points. The sums over the Fermi surface are at 300 K, without spin–orbit coupling. The plasma frequency is Drude's, unscreened. All electrons are taken to have one mean free path λ, which isn't calculated. Correlations that make electrons heavier are left out."], "caution": "Some of these results are doubtful; see the notes after them.", "structure": {"cell": {"a": 4.84, "b": 3.558, "c": 18.238}, "sites": [["Ca", "2a", 0, 0, 0], ["Ca", "2a", 0, 0, 0.1786], ["Ca", "2b", 0.5, 0, 0.3892], ["Ca", "2b", 0.5, 0, 0.5671], ["Cu", "2a", 0, 0, 0.8157], ["Ag", "2b", 0.5, 0, 0.7508], ["N", "2a", 0, 0, 0.591], ["N", "2b", 0.5, 0, 0.9763]], "relaxed_in": "r²SCAN", "starting_structure": "a calculated one from the Open Quantum Materials Database"}, "values": {"plasma_frequency_eV": 2.07, "rms_fermi_velocity_1e5_m_per_s": 5.21, "resistivity_times_mean_free_path_1e-16_ohm_m2": 65.9, "lowest_plasma_frequency_eV": 0.39, "highest_plasma_frequency_eV": 2.88, "resistivity_times_mean_free_path_along_best_axis_1e-16_ohm_m2": 34.5, "resistivity_times_mean_free_path_along_worst_axis_1e-16_ohm_m2": 827}, "ground_state": {"method": "r²SCAN", "program": "dft", "energy_above_hull_meV_per_atom": 61, "magnetic_order": "none"}, "notes_on_the_results": {"notes": ["The plasma frequency is 2.88 eV along b, 2.11 along a and 0.39 along c, with a root mean square of 2.07. On their own k-mesh, these sums have 0.12 states per eV and atom at the Fermi level.", "The resistivity times λ is 34.5 × 10⁻¹⁶ Ω m² along b, 65.4 along a and 827 along c, with a harmonic mean of 65.9.", "These figures aren't quite converged: between the two densest k-meshes that were used, the lowest, the middle and the highest plasma frequency differ by 0.02, 0.09 and 0.18 eV, and their root mean square by 6%.", "The remaining notes are on the crystal's structure and ground state.", "The ground state's bands, in r²SCAN, touch or overlap only slightly, and that functional can close a real gap."]}, "run_times": {"this_property": ["r²SCAN single point with band energies (8 atoms, 336 k-points, bands at 96 k-points): 29 s on 4 vCPUs (AMD EPYC).", "r²SCAN single point with band energies, 17 runs (8 atoms, 336 k-points): from 9 s (bands at 320 k-points) to 39 s (bands at 1,925 k-points) on 16 vCPUs (AMD EPYC), summing to 7.7 min.", "BoltzTraP2, band interpolation and Boltzmann transport, 4 runs (8 atoms, 2 bands): from 2 s (96 irreducible k-points) to 11 s (1,592 irreducible k-points) on 4 vCPUs (Intel Xeon), summing to 19 s.", "BoltzTraP2, band interpolation and Boltzmann transport, 2 runs (8 atoms, 2 bands): 59 s (4,325 irreducible k-points) and 8.9 min (11,552 irreducible k-points) on 32 vCPUs (AMD EPYC).", "Together these used 7.4 vCPU-hours."]}}